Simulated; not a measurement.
{"series": "AlN with n Lu on cation sites, in a cell of 48 formula units, as a film at +2% strain", "what_changes": "the number n", "about": "These values are gathered from the members' own records, and the series may have further members that aren't given here. A pair of members is compared in the methods that have both. The methods disagree on it if two put it in opposite orders, each by more than any stated margin, and it's otherwise too close to tell if one is within that margin. Signs are counted likewise. A percentage is null where the mean size is within the margin. Agreement between methods doesn't show that they're right.", "quantities": [{"quantity": "the wurtzite phase's gap, in eV", "methods_and_checks": ["DFT, from structures that the learned potential PET-MAD proposed. Each semilocal functional has its own relaxations, and any other method is a single point on those of r²SCAN+rVV10. A film is a bulk cell, strained from its own composition's stress-free wurtzite phase. The gap counts a defect's level. The nearest checks against measurements follow. The HSE06 gap, against AlScN, AlBN, AlYN and ZnMgO films: 12% off on 13 values (mark 10%); the changes are 39% off; 7 of 8 go the right way. This missed our marks."], "members": [{"member": "n = 0 (Al48N48)", "r²SCAN+rVV10": 4.47, "r²SCAN": 4.48, "PBEsol": 3.7, "LDA": 4.0, "HSE06": 5.2, "G₀W₀@r²SCAN": 5.96}, {"member": "n = 4 (Al44Lu4N48)", "r²SCAN+rVV10": 4.13, "r²SCAN": 4.14, "PBEsol": 3.42, "LDA": 3.69, "HSE06": 4.86}, {"member": "n = 8 (Al40Lu8N48)", "r²SCAN+rVV10": 3.84, "r²SCAN": 3.86, "PBEsol": 3.18, "LDA": 3.42, "HSE06": 4.57}, {"member": "n = 16 (Al32Lu16N48)", "r²SCAN+rVV10": 3.32, "r²SCAN": 3.36, "PBEsol": 2.76, "LDA": 2.78, "HSE06": 4.07}], "agreement": {"margin": 0.03, "all methods": {"on_each_member's_sign": {"agree": 4, "disagree": 0}, "on_each_pair's_order": {"agree": 6, "disagree": 0}}, "r²SCAN against r²SCAN+rVV10": {"on_each_member's_sign": {"agree": 4, "disagree": 0}, "on_each_pair's_order": {"agree": 6, "disagree": 0}, "mean_difference": 0.02, "mean_absolute_difference_as_percent_of_the_mean_size": 0.5, "mean_absolute_difference_in_changes_between_members_as_percent_of_their_mean_size": 2.7}, "PBEsol against r²SCAN+rVV10": {"on_each_member's_sign": {"agree": 4, "disagree": 0}, "on_each_pair's_order": {"agree": 6, "disagree": 0}, "mean_difference": -0.675, "mean_absolute_difference_as_percent_of_the_mean_size": 17.1, "mean_absolute_difference_in_changes_between_members_as_percent_of_their_mean_size": 18.2}, "LDA against r²SCAN+rVV10": {"on_each_member's_sign": {"agree": 4, "disagree": 0}, "on_each_pair's_order": {"agree": 6, "disagree": 0}, "mean_difference": -0.467, "mean_absolute_difference_as_percent_of_the_mean_size": 11.9, "mean_absolute_difference_in_changes_between_members_as_percent_of_their_mean_size": 10.4}, "HSE06 against r²SCAN+rVV10": {"on_each_member's_sign": {"agree": 4, "disagree": 0}, "on_each_pair's_order": {"agree": 6, "disagree": 0}, "mean_difference": 0.735, "mean_absolute_difference_as_percent_of_the_mean_size": 18.7, "mean_absolute_difference_in_changes_between_members_as_percent_of_their_mean_size": 1.6}}}, {"quantity": "the barrier to uniform reversal by the layered hexagonal structure, in meV per formula unit", "methods_and_checks": ["DFT, from structures that the learned potential PET-MAD proposed. Each semilocal functional has its own relaxations, and any other method is a single point on those of r²SCAN+rVV10. A film is a bulk cell, strained from its own composition's stress-free wurtzite phase. A barrier is its top over the starting state, so it leaves out the larger climb from any lower structure on the way. Barriers have no measured values. The nearest checks against measurements follow, for r²SCAN+rVV10. The steepest slope of a uniform reversal's energy against its polarisation, in stress-free cells, against alloy films' coercive fields: 4.0 times as large on 9 values (mark 50%). This missed our marks. In clamped AlScN it's 6 times. Films switch by nuclei and moving walls. That slope's relative changes, against those of coercive fields: the changes are 39% off; 12 of 14 go the right way. This met our marks."], "members": [{"member": "n = 0 (Al48N48)", "r²SCAN+rVV10": 282.4, "r²SCAN": 290.3, "PBEsol": 250.1, "LDA": 252.0, "HSE06": 280.7, "RPA@r²SCAN": 287.3}, {"member": "n = 4 (Al44Lu4N48)", "r²SCAN+rVV10": 259.7, "r²SCAN": 267.5, "PBEsol": 224.1, "LDA": 224.8, "HSE06": 263.3}, {"member": "n = 8 (Al40Lu8N48)", "r²SCAN+rVV10": 250.1, "r²SCAN": 257.9, "PBEsol": 212.2, "LDA": 212.2, "HSE06": 258.6}, {"member": "n = 16 (Al32Lu16N48)", "r²SCAN+rVV10": 202.7, "r²SCAN": 211.6, "PBEsol": 167.8, "LDA": 166.5, "HSE06": 219.1}], "agreement": {"margin": 2.0, "all methods": {"on_each_member's_sign": {"agree": 4, "disagree": 0}, "on_each_pair's_order": {"agree": 6, "disagree": 0}}, "r²SCAN against r²SCAN+rVV10": {"on_each_member's_sign": {"agree": 4, "disagree": 0}, "on_each_pair's_order": {"agree": 6, "disagree": 0}, "mean_difference": 8.1, "mean_absolute_difference_as_percent_of_the_mean_size": 3.3, "mean_absolute_difference_in_changes_between_members_as_percent_of_their_mean_size": 1.4}, "PBEsol against r²SCAN+rVV10": {"on_each_member's_sign": {"agree": 4, "disagree": 0}, "on_each_pair's_order": {"agree": 6, "disagree": 0}, "mean_difference": -35.2, "mean_absolute_difference_as_percent_of_the_mean_size": 14.1, "mean_absolute_difference_in_changes_between_members_as_percent_of_their_mean_size": 7.0}, "LDA against r²SCAN+rVV10": {"on_each_member's_sign": {"agree": 4, "disagree": 0}, "on_each_pair's_order": {"agree": 6, "disagree": 0}, "mean_difference": -34.8, "mean_absolute_difference_as_percent_of_the_mean_size": 14.0, "mean_absolute_difference_in_changes_between_members_as_percent_of_their_mean_size": 9.6}, "HSE06 against r²SCAN+rVV10": {"on_each_member's_sign": {"agree": 4, "disagree": 0}, "on_each_pair's_order": {"agree": 6, "disagree": 0}, "mean_difference": 6.7, "mean_absolute_difference_as_percent_of_the_mean_size": 3.0, "mean_absolute_difference_in_changes_between_members_as_percent_of_their_mean_size": 23.8}}}, {"quantity": "the barrier on the lowest free path found, in meV per formula unit", "methods_and_checks": ["DFT, from structures that the learned potential PET-MAD proposed. Each semilocal functional has its own relaxations, and any other method is a single point on those of r²SCAN+rVV10. A film is a bulk cell, strained from its own composition's stress-free wurtzite phase. A barrier is its top over the starting state, so it leaves out the larger climb from any lower structure on the way. On a free path the rows of atoms needn't reverse in step, so its barrier depends on the cell's size. The main method is r²SCAN+rVV10. The other methods have only the saddle that is highest in the main one. Barriers have no measured values. The nearest checks against measurements follow, for r²SCAN+rVV10. The steepest slope of a uniform reversal's energy against its polarisation, in stress-free cells, against alloy films' coercive fields: 4.0 times as large on 9 values (mark 50%). This missed our marks. In clamped AlScN it's 6 times. Films switch by nuclei and moving walls. That slope's relative changes, against those of coercive fields: the changes are 39% off; 12 of 14 go the right way. This met our marks."], "members": [{"member": "n = 0 (Al48N48)", "r²SCAN+rVV10": 86.8, "r²SCAN": 83.9, "PBEsol": 84.0, "LDA": 87.0, "HSE06": 84.4}, {"member": "n = 4 (Al44Lu4N48)", "r²SCAN+rVV10": 71.3, "r²SCAN": 68.5, "PBEsol": 69.0, "LDA": 71.6, "HSE06": 68.0}, {"member": "n = 8 (Al40Lu8N48)", "r²SCAN+rVV10": 67.0, "r²SCAN": 64.6, "PBEsol": 64.4, "LDA": 66.9, "HSE06": 63.8}, {"member": "n = 16 (Al32Lu16N48)", "r²SCAN+rVV10": 47.7, "r²SCAN": 44.7, "PBEsol": 46.5, "LDA": 49.3, "HSE06": 41.4}], "agreement": {"margin": 2.0, "all methods": {"on_each_member's_sign": {"agree": 4, "disagree": 0}, "on_each_pair's_order": {"agree": 6, "disagree": 0}}, "r²SCAN against r²SCAN+rVV10": {"on_each_member's_sign": {"agree": 4, "disagree": 0}, "on_each_pair's_order": {"agree": 6, "disagree": 0}, "mean_difference": -2.77, "mean_absolute_difference_as_percent_of_the_mean_size": 4.1, "mean_absolute_difference_in_changes_between_members_as_percent_of_their_mean_size": 1.6}, "PBEsol against r²SCAN+rVV10": {"on_each_member's_sign": {"agree": 4, "disagree": 0}, "on_each_pair's_order": {"agree": 6, "disagree": 0}, "mean_difference": -2.22, "mean_absolute_difference_as_percent_of_the_mean_size": 3.3, "mean_absolute_difference_in_changes_between_members_as_percent_of_their_mean_size": 4.2}, "LDA against r²SCAN+rVV10": {"on_each_member's_sign": {"agree": 4, "disagree": 0}, "on_each_pair's_order": {"agree": 6, "disagree": 0}, "mean_difference": 0.5, "mean_absolute_difference_as_percent_of_the_mean_size": 0.8, "mean_absolute_difference_in_changes_between_members_as_percent_of_their_mean_size": 4.3}, "HSE06 against r²SCAN+rVV10": {"on_each_member's_sign": {"agree": 4, "disagree": 0}, "on_each_pair's_order": {"agree": 6, "disagree": 0}, "mean_difference": -3.8, "mean_absolute_difference_as_percent_of_the_mean_size": 5.6, "mean_absolute_difference_in_changes_between_members_as_percent_of_their_mean_size": 9.7}}}, {"quantity": "the polarisation that reverses by the layered hexagonal structure, in μC/cm²", "methods_and_checks": ["DFT, from structures that the learned potential PET-MAD proposed. Each semilocal functional has its own relaxations, and any other method is a single point on those of r²SCAN+rVV10. A film is a bulk cell, strained from its own composition's stress-free wurtzite phase. The nearest checks against measurements follow, for r²SCAN+rVV10. The polarisation, against the remanent one of AlScN, AlBN, AlYN, AlGdN, GaScN and ZnMgO films: 7% off on 15 values (mark 10%); the changes are 37% off; 6 of 6 go the right way. This met our marks."], "members": [{"member": "n = 0 (Al48N48)", "r²SCAN+rVV10": 125.6, "r²SCAN": 125.4, "PBEsol": 124.0, "LDA": 126.0}, {"member": "n = 4 (Al44Lu4N48)", "r²SCAN+rVV10": 118.0, "r²SCAN": 118.1, "PBEsol": 116.4, "LDA": 118.1}, {"member": "n = 8 (Al40Lu8N48)", "r²SCAN+rVV10": 111.0, "r²SCAN": 111.2, "PBEsol": 109.4, "LDA": 110.7}, {"member": "n = 16 (Al32Lu16N48)", "r²SCAN+rVV10": 96.6, "r²SCAN": 97.2, "PBEsol": 94.6, "LDA": 95.4}], "agreement": {"margin": 0.3, "all methods": {"on_each_member's_sign": {"agree": 4, "disagree": 0}, "on_each_pair's_order": {"agree": 6, "disagree": 0}}, "r²SCAN against r²SCAN+rVV10": {"on_each_member's_sign": {"agree": 4, "disagree": 0}, "on_each_pair's_order": {"agree": 6, "disagree": 0}, "mean_difference": 0.175, "mean_absolute_difference_as_percent_of_the_mean_size": 0.2, "mean_absolute_difference_in_changes_between_members_as_percent_of_their_mean_size": 2.7}, "PBEsol against r²SCAN+rVV10": {"on_each_member's_sign": {"agree": 4, "disagree": 0}, "on_each_pair's_order": {"agree": 6, "disagree": 0}, "mean_difference": -1.7, "mean_absolute_difference_as_percent_of_the_mean_size": 1.5, "mean_absolute_difference_in_changes_between_members_as_percent_of_their_mean_size": 1.3}, "LDA against r²SCAN+rVV10": {"on_each_member's_sign": {"agree": 4, "disagree": 0}, "on_each_pair's_order": {"agree": 6, "disagree": 0}, "mean_difference": -0.25, "mean_absolute_difference_as_percent_of_the_mean_size": 0.4, "mean_absolute_difference_in_changes_between_members_as_percent_of_their_mean_size": 5.5}}}]}